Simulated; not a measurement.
{"series": "The Rh vacancy on Rh (fcc)", "what_changes": "the face", "about": "These values are gathered from the members' own records, and the series may have further members that aren't given here. A pair of members is compared in the methods that have both. The methods disagree on it if two put it in opposite orders, each by more than any stated margin, and it's otherwise too close to tell if one is within that margin. Signs are counted likewise. A percentage is null where the mean size is within the margin. Agreement between methods doesn't show that they're right.", "quantities": [{"quantity": "its migration barrier in the easiest direction, in eV", "methods_and_checks": ["Plane-wave DFT, on the structures of each member's meta-GGA, which began from a learned potential's search. PBEsol and RPBE are single points. A migration barrier is the highest saddle of the lowest route found on which the defect advances without end, over the lowest form that has the same atoms, which needn't lie on that route. The faces are bare and relaxed, and are ideal cuts unless a note says otherwise. A plane's energy here is the mean of an ideal cut's two sides, so a single face of another plane can be lower. This method missed its lab check. The main method differed from 11 measured barriers of a metal's own adatom, on faces of Al, Cu, Ir, Rh and W, by 22% on average (9 too high), and gave no value for 1 more. Our limit for passing is 20%. Vacancies, formation energies and compounds' faces are unchecked."], "members": [{"member": "(100)", "note": "Its cell has 175 sites. Some of its structures, but not all, have moments on the slab's held underside, and their magnetism lowers them by up to 0.02 eV in r²SCAN. So that much of its energies' differences may not be the defect's own.", "r²SCAN": 0.96, "PBEsol": 1.08, "RPBE": 0.91}, {"member": "(110)"}, {"member": "(111)"}, {"member": "(210)"}, {"member": "(311)"}, {"member": "(331)"}]}, {"quantity": "its activation energy in the easiest direction, with its effective formation from the bulk at the exact composition, in eV", "methods_and_checks": ["Plane-wave DFT, on the structures of each member's meta-GGA, which began from a learned potential's search. PBEsol and RPBE are single points. A migration barrier is the highest saddle of the lowest route found on which the defect advances without end, over the lowest form that has the same atoms, which needn't lie on that route. The faces are bare and relaxed, and are ideal cuts unless a note says otherwise. A plane's energy here is the mean of an ideal cut's two sides, so a single face of another plane can be lower. This method missed its lab check. The main method differed from 11 measured barriers of a metal's own adatom, on faces of Al, Cu, Ir, Rh and W, by 22% on average (9 too high), and gave no value for 1 more. Our limit for passing is 20%. Vacancies, formation energies and compounds' faces are unchecked."], "members": [{"member": "(100)", "note": "Its cell has 175 sites. Some of its structures, but not all, have moments on the slab's held underside, and their magnetism lowers them by up to 0.02 eV in r²SCAN. So that much of its energies' differences may not be the defect's own.", "r²SCAN": 1.64, "PBEsol": 1.91, "RPBE": 1.53}, {"member": "(110)"}, {"member": "(111)"}, {"member": "(311)"}, {"member": "(331)"}]}]}